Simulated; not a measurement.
{"series": "Ti in place of Si at the interfaces of MoSi2 (C11b)", "what_changes": "the other material or the faces that meet", "about": "These values are gathered from the members' own records, and the series may have further members that aren't given here. A pair of members is compared in the methods that have both. The methods disagree on it if two put it in opposite orders, each by more than any stated margin, and it's otherwise too close to tell if one is within that margin. Signs are counted likewise. A percentage is null where the mean size is within the margin. Agreement between methods doesn't show that they're right.", "quantities": [{"quantity": "segregation energy, in eV: the guest's lowest form at the interface less its lowest in the bulk, so negative where it's bound", "methods_and_checks": ["r²SCAN relaxations, from a learned potential's search, with the other methods as single points on those structures, scaled to their own lattices. They're at 0 K, with one guest in a small periodic cell. A guest is kept to its named sort of site, in the bulk too, though it may prefer another. In our tests on 6 cases at interfaces, twice the area moved the lowest segregation energy by 0.04 eV on average (8% of the mean size, and at most 0.11 eV), and the change in the work of separation by 0.07 eV on average (8% of the mean size, and at most 0.18 eV). Harder searches on other potentials found a form over 0.05 eV lower, in the bulk or at the interface, in none of 20 random cases, and on the faces in 4 of 20. None of those tests had a compound wire or SiO2. The perfect crystal's energy, from which a segregation energy counts, is corrected to a cell of 432 sites, by a method's own change there, or else by that of r²SCAN (or RPBE, for RPBE+D4). In MoSi2 and WSi2 a defect's energy can converge slowly with the cell's size. So a weak binding's sign may differ at a lower coverage. Too few measurements could be compared to pass or fail our segregation energies at interfaces. Against the only one, a loosely measured enthalpy at Al's interface with Al₂O₃, r²SCAN bound the guest too weakly, by 57% of the measured size."], "members": [{"member": "coincidence interface of tetragonal MoSi2(110) with β-Si3N4(0001)", "r²SCAN": -1.79, "PBEsol": -1.69, "RPBE": -1.66}, {"member": "coincidence interface of tetragonal MoSi2(110) with Si-terminated 3C-SiC(111)", "r²SCAN": -2.06, "PBEsol": -2.06, "RPBE": -1.94}, {"member": "coincidence interface of tetragonal MoSi2(110) with Ti-terminated TiN(111)", "r²SCAN": -0.62, "PBEsol": -0.67, "RPBE": -0.6}, {"member": "coincidence interface of tetragonal MoSi2(110) with Ta-terminated WC-type TaN(0001)", "r²SCAN": -1.08, "PBEsol": -1.07, "RPBE": -1.03}], "agreement": {"margin": 0.05, "all methods": {"on_each_member's_sign": {"agree": 4, "disagree": 0}, "on_each_pair's_order": {"agree": 6, "disagree": 0}}, "PBEsol against r²SCAN": {"on_each_member's_sign": {"agree": 4, "disagree": 0}, "on_each_pair's_order": {"agree": 6, "disagree": 0}, "mean_difference": 0.015, "mean_absolute_difference_as_percent_of_the_mean_size": 2.9, "mean_absolute_difference_in_changes_between_members_as_percent_of_their_mean_size": 9.1}, "RPBE against r²SCAN": {"on_each_member's_sign": {"agree": 4, "disagree": 0}, "on_each_pair's_order": {"agree": 6, "disagree": 0}, "mean_difference": 0.08, "mean_absolute_difference_as_percent_of_the_mean_size": 5.8, "mean_absolute_difference_in_changes_between_members_as_percent_of_their_mean_size": 8.0}}}, {"quantity": "change in the ideal work of separation, in eV for each guest, when the interface is parted into two free faces, with the guest on the face of the wire", "methods_and_checks": ["r²SCAN relaxations, from a learned potential's search, with the other methods as single points on those structures, scaled to their own lattices. They're at 0 K, with one guest in a small periodic cell. A guest is kept to its named sort of site, in the bulk too, though it may prefer another. In our tests on 6 cases at interfaces, twice the area moved the lowest segregation energy by 0.04 eV on average (8% of the mean size, and at most 0.11 eV), and the change in the work of separation by 0.07 eV on average (8% of the mean size, and at most 0.18 eV). Harder searches on other potentials found a form over 0.05 eV lower, in the bulk or at the interface, in none of 20 random cases, and on the faces in 4 of 20. None of those tests had a compound wire or SiO2. This sort missed its lab check, of the sign of a guest's effect on adhesion. With the guest in the lowest form that counted on either face, r²SCAN (in some cases r²SCAN+rVV10) had the right sign in 12 of 13 cases where it lowers a measured adhesion, and in 6 of 11 where it raises one (3 of 11 before we found values on oxides' faces unsound, and stopped counting them). With the guest kept on the wire's face those were 9 of 13 and 9 of 11. Most of the measurements are loose, and a bare face can be far more reactive than a real one."], "members": [{"member": "coincidence interface of tetragonal MoSi2(110) with β-Si3N4(0001)", "note": "So its faces are metastable, and the value of a guest that disturbs them is unsure by up to about 0.3 eV. The bare Si3N4 is rough and soft. ", "r²SCAN": 0.59, "PBEsol": 0.49, "RPBE": 0.45}, {"member": "coincidence interface of tetragonal MoSi2(110) with Si-terminated 3C-SiC(111)", "note": "In r²SCAN, PBEsol and RPBE, on the faces, the cell without the guest is magnetic, and the guest can change its moments. ", "r²SCAN": 0.64, "PBEsol": 0.64, "RPBE": 0.54}, {"member": "coincidence interface of tetragonal MoSi2(110) with Ti-terminated TiN(111)", "note": "In r²SCAN, PBEsol and RPBE, on the faces, the cell without the guest is magnetic, and the guest can change its moments. The clean MoSi2 parts more easily within itself, so this isn't where the joint would break, and its own atoms may also gain by staying on the other face.", "r²SCAN": -0.86, "PBEsol": -0.79, "RPBE": -0.83}, {"member": "coincidence interface of tetragonal MoSi2(110) with Ta-terminated WC-type TaN(0001)", "note": "In r²SCAN, on the faces, the cell without the guest is magnetic, which may be an artefact. The clean MoSi2 parts more easily within itself, so this isn't where the joint would break, and its own atoms may also gain by staying on the other face.", "r²SCAN": -0.41, "PBEsol": -0.4, "RPBE": -0.42}], "agreement": {"margin": 0.05, "all methods": {"on_each_member's_sign": {"agree": 4, "disagree": 0}, "on_each_pair's_order": {"agree": 5, "disagree": 0, "too_close_to_tell": 1}}, "PBEsol against r²SCAN": {"on_each_member's_sign": {"agree": 4, "disagree": 0}, "on_each_pair's_order": {"agree": 5, "disagree": 0, "too_close_to_tell": 1}, "mean_difference": -0.005, "mean_absolute_difference_as_percent_of_the_mean_size": 7.2, "mean_absolute_difference_in_changes_between_members_as_percent_of_their_mean_size": 9.5}, "RPBE against r²SCAN": {"on_each_member's_sign": {"agree": 4, "disagree": 0}, "on_each_pair's_order": {"agree": 5, "disagree": 0, "too_close_to_tell": 1}, "mean_difference": -0.055, "mean_absolute_difference_as_percent_of_the_mean_size": 11.2, "mean_absolute_difference_in_changes_between_members_as_percent_of_their_mean_size": 10.9}}}, {"quantity": "change in the ideal work of separation, in eV for each guest, when the interface is parted into two free faces, with the guest on the face of the other material", "methods_and_checks": ["r²SCAN relaxations, from a learned potential's search, with the other methods as single points on those structures, scaled to their own lattices. They're at 0 K, with one guest in a small periodic cell. A guest is kept to its named sort of site, in the bulk too, though it may prefer another. In our tests on 6 cases at interfaces, twice the area moved the lowest segregation energy by 0.04 eV on average (8% of the mean size, and at most 0.11 eV), and the change in the work of separation by 0.07 eV on average (8% of the mean size, and at most 0.18 eV). Harder searches on other potentials found a form over 0.05 eV lower, in the bulk or at the interface, in none of 20 random cases, and on the faces in 4 of 20. None of those tests had a compound wire or SiO2. This sort missed its lab check, of the sign of a guest's effect on adhesion. With the guest in the lowest form that counted on either face, r²SCAN (in some cases r²SCAN+rVV10) had the right sign in 12 of 13 cases where it lowers a measured adhesion, and in 6 of 11 where it raises one (3 of 11 before we found values on oxides' faces unsound, and stopped counting them). With the guest kept on the wire's face those were 9 of 13 and 9 of 11. Most of the measurements are loose, and a bare face can be far more reactive than a real one."], "members": [{"member": "coincidence interface of tetragonal MoSi2(110) with β-Si3N4(0001)", "note": "So its faces are metastable, and the value of a guest that disturbs them is unsure by up to about 0.3 eV. The bare Si3N4 is rough and soft. "}, {"member": "coincidence interface of tetragonal MoSi2(110) with Si-terminated 3C-SiC(111)", "note": "In r²SCAN, PBEsol and RPBE, on the faces, the cell without the guest is magnetic, and the guest can change its moments. ", "r²SCAN": 2.15, "PBEsol": 2.19, "RPBE": 1.82}, {"member": "coincidence interface of tetragonal MoSi2(110) with Ti-terminated TiN(111)", "note": "In r²SCAN, PBEsol and RPBE, on the faces, the cell without the guest is magnetic, and the guest can change its moments. The clean MoSi2 parts more easily within itself, so this isn't where the joint would break, and its own atoms may also gain by staying on the other face.", "r²SCAN": 1.41, "PBEsol": 2.03, "RPBE": 1.47}, {"member": "coincidence interface of tetragonal MoSi2(110) with Ta-terminated WC-type TaN(0001)", "note": "In r²SCAN, on the faces, the cell without the guest is magnetic, which may be an artefact. The clean MoSi2 parts more easily within itself, so this isn't where the joint would break, and its own atoms may also gain by staying on the other face.", "r²SCAN": 0.88, "PBEsol": 1.52, "RPBE": 0.98}]}]}